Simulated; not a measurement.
{"material": "amorphous Sc₀.₇La₀.₃O₁.₅ on monolayer WS₂", "family": "amorphous insulators on monolayer channels", "design": {"channel": "WS2", "host": "Sc", "guest": "La", "share": 0.3, "nitrogen": 0}, "what": "one periodic stack of amorphous Sc₀.₇La₀.₃O₁.₅ and monolayer WS₂, with two interfaces", "formula": "La13Sc31W12H8O70S24", "method": "A stack is periodic, with one perfect trigonal prismatic sheet of 12 formula units between the two faces of a film of the insulator. The film was melted and quenched alone by the learned potential PET-MAD, with every mass set to 25 u, and four hydrogens on each face, which extra anions balance (two H₂O in an oxide). Restraints kept it within 21 Å, the anions apart, and each hydrogen on an anion near its face. That potential, with D3's dispersion, laid the sheet on the film and set the stack's height. Then r²SCAN+rVV10 relaxed its atoms for up to about eight steps at Γ, and r²SCAN at one other k-point lined up the sheet and the film's middle by the potentials at their atoms. The insulator's edges are medians over 6 cells of the glass alone, which PET-MAD quenched and r²SCAN relaxed. They are from PBE0 with 1/ε∞ of exact exchange, in one snapshot of PET-MAD's zero-point and 300 K vibrations. The sheet is cut from the 2H crystal, as r²SCAN+rVV10 relaxes that. Its edges are the free sheet's in HSE06, each moved as spin–orbit coupling moves r²SCAN's. The code is our DFT code, but for the crystal, the spin–orbit shifts and the glass's ε∞, which are VASP's.", "check_against_measurements": {"summary": "This method failed its check, against 20 barriers for holes by photoemission on MoS₂ and WS₂ of one or more layers. A change of insulator was 1.31 eV off (root mean square), where 0.5 was allowed and predicting no change gives 1.28. The values were 1.0 eV off, and the worst, one each of TiO₂ and ZnO, 2.5 eV. Three changes of channel on silica were 0.95 eV off, against 0.57. Six conduction edges by internal photoemission were from 0.4 eV too low to 1.4 eV too high. These figures are from before hydrogen was tethered to the anions in the melt. The channel's gap, which the barrier for electrons subtracts, is unchecked, as are the density, the permittivity and the bonds.", "properties": {}}, "caveats": ["The barriers rest on the dipoles of the film's faces, which the potential and the assumed amount of hydrogen set, and the standard errors leave that out. The potential feels no long-range field, and nothing keeps a film unpolarised. So a stack's barriers are for the film's middle, between faces whose own can differ by 2 eV. An insulator that is grown on a sheet may meet it quite differently, and its screening of the sheet's gap isn't included.", "A stack has a gap if r²SCAN gives it over 0.3 eV at its one k-point. The others are averaged in, and the mean is unsound if they are the majority.", "By our own rule, a cell is partly crystallised if its cations' strongest Bragg peak is over half a perfect crystal's. Glassy ones have 0.15 to 0.4 of it, and some lie between.", "The hybrid's gaps of these glasses can miss those of real films by about 2 eV either way. Silica's is 9.9 eV against a measured 8.9 (Afanas'ev and Stesmans, 2000).", "The quick quench leaves defects in some films, such as molecules of water, or silicon with under four anions."], "this_stack": {"electron_barrier_ev": 3.089, "hole_barrier_ev": 0.56, "r2scan_gap_at_one_k_point_ev": 1.749}, "mean_of_all_stacks": {"electron_barrier_ev": 3.158, "hole_barrier_ev": 0.491, "percent_with_a_gap": 100.0}, "partly_crystallised": false, "strongest_bragg_peak_of_the_cations": 0.258, "closest_pair_across_without_hydrogen": {"atoms": "S–O", "angstrom": 2.76}, "hydrogens_on_no_anion": 0, "oxygens_with_two_or_more_hydrogens": 0, "quench_ps": 15.0, "structure_from_learned_potential": {"lattice_angstrom": [[10.97, 0.0, 0.0], [-5.485, 9.5, 0.0], [0.0, 0.0, 23.15]], "sites_fractional": [["W", 0.1727, 0.6851, 0.0516], ["S", 0.8386, 0.3545, 0.9875], ["S", 0.8383, 0.3524, 0.1214], ["W", 0.3385, 0.0187, 0.0518], ["S", 0.0039, 0.684, 0.9849], ["S", 0.0073, 0.6863, 0.1191], ["W", 0.1706, 0.1823, 0.0545], ["S", 0.8385, 0.8536, 0.9855], ["S", 0.84, 0.8528, 0.1209], ["W", 0.3393, 0.5213, 0.0531], ["S", 0.0068, 0.1844, 0.988], ["S", 0.005, 0.1854, 0.122], ["W", 0.5053, 0.8521, 0.0523], ["S", 0.1706, 0.5159, 0.985], ["S", 0.1731, 0.5209, 0.1191], ["W", 0.5076, 0.3526, 0.0533], ["S", 0.172, 0.0197, 0.9848], ["S", 0.173, 0.0167, 0.1205], ["W", 0.6727, 0.6862, 0.0533], ["S", 0.3371, 0.3507, 0.9889], ["S", 0.3392, 0.3526, 0.1191], ["W", 0.8384, 0.0183, 0.054], ["S", 0.506, 0.6854, 0.985], ["S", 0.5063, 0.6879, 0.1209], ["W", 0.6713, 0.1859, 0.053], ["S", 0.3393, 0.8519, 0.9842], ["S", 0.3381, 0.8524, 0.119], ["W", 0.8373, 0.5196, 0.0539], ["S", 0.5061, 0.1867, 0.9845], ["S", 0.5043, 0.1843, 0.1202], ["W", 0.0057, 0.8529, 0.0524], ["S", 0.6716, 0.5193, 0.9853], ["S", 0.6712, 0.5197, 0.1216], ["W", 0.0055, 0.3523, 0.054], ["S", 0.6736, 0.0199, 0.9857], ["S", 0.6703, 0.0191, 0.1202], ["La", 0.1158, 0.6914, 0.6515], ["La", 0.6989, 0.0983, 0.4641], ["O", 0.0695, 0.7252, 0.2518], ["O", 0.2488, 0.9106, 0.7519], ["O", 0.4169, 0.4516, 0.4537], ["O", 0.1647, 0.8012, 0.4779], ["O", 0.8743, 0.9406, 0.7512], ["O", 0.7056, 0.3954, 0.6714], ["O", 0.106, 0.7798, 0.3601], ["Sc", 0.0597, 0.9429, 0.7541], ["O", 0.9565, 0.7619, 0.6946], ["O", 0.866, 0.2347, 0.886], ["O", 0.1719, 0.1048, 0.8067], ["Sc", 0.7063, 0.7998, 0.5357], ["O", 0.966, 0.8873, 0.4615], ["Sc", 0.818, 0.8732, 0.4061], ["O", 0.4315, 0.3423, 0.7596], ["O", 0.484, 0.1514, 0.7169], ["O", 0.895, 0.5602, 0.4631], ["Sc", 0.0075, 0.2737, 0.3735], ["Sc", 0.6794, 0.823, 0.7151], ["O", 0.2351, 0.1118, 0.4782], ["Sc", 0.7026, 0.0952, 0.3099], ["O", 0.6475, 0.2189, 0.261], ["O", 0.7275, 0.9659, 0.2482], ["O", 0.1128, 0.0568, 0.3616], ["O", 0.147, 0.0429, 0.682], ["O", 0.4604, 0.737, 0.6886], ["O", 0.1773, 0.655, 0.8478], ["O", 0.4252, 0.4348, 0.6331], ["Sc", 0.8153, 0.0949, 0.593], ["O", 0.0128, 0.0973, 0.5984], ["O", 0.3475, 0.88, 0.6222], ["O", 0.6449, 0.614, 0.7202], ["La", 0.748, 0.3933, 0.5663], ["O", 0.4961, 0.9286, 0.3115], ["O", 0.0326, 0.3082, 0.7873], ["Sc", 0.5068, 0.3417, 0.6821], ["Sc", 0.068, 0.8911, 0.2969], ["O", 0.6754, 0.6606, 0.3956], ["O", 0.6472, 0.9987, 0.7284], ["O", 0.5075, 0.649, 0.2983], ["Sc", 0.257, 0.1929, 0.2988], ["O", 0.3852, 0.9996, 0.4219], ["O", 0.3283, 0.7107, 0.2377], ["Sc", 0.353, 0.5263, 0.6868], ["La", 0.887, 0.4363, 0.2829], ["O", 0.3388, 0.3738, 0.2494], ["Sc", 0.9151, 0.0404, 0.2825], ["Sc", 0.4455, 0.4738, 0.5443], ["O", 0.3373, 0.5347, 0.7746], ["O", 0.7834, 0.548, 0.8085], ["O", 0.1807, 0.5163, 0.6452], ["O", 0.2307, 0.3176, 0.5508], ["Sc", 0.2691, 0.2723, 0.4219], ["Sc", 0.0293, 0.3656, 0.704], ["O", 0.6008, 0.7885, 0.8043], ["Sc", 0.53, 0.8099, 0.2518], ["O", 0.4964, 0.9866, 0.8482], ["Sc", 0.8114, 0.5725, 0.7247], ["Sc", 0.9833, 0.7305, 0.52], ["La", 0.433, 0.6592, 0.4192], ["O", 0.6402, 0.8448, 0.4523], ["O", 0.8353, 0.0085, 0.5163], ["O", 0.2627, 0.6449, 0.3509], ["Sc", 0.2205, 0.3118, 0.7875], ["Sc", 0.6884, 0.6431, 0.3133], ["O", 0.8421, 0.7552, 0.5695], ["Sc", 0.3158, 0.0132, 0.6721], ["O", 0.4114, 0.2579, 0.3651], ["O", 0.8612, 0.2641, 0.5358], ["Sc", 0.1682, 0.9411, 0.4204], ["Sc", 0.5015, 0.8324, 0.6101], ["La", 0.3825, 0.7767, 0.7844], ["O", 0.0696, 0.2396, 0.4522], ["La", 0.775, 0.0547, 0.8153], ["Sc", 0.2816, 0.516, 0.287], ["O", 0.5945, 0.2342, 0.4958], ["O", 0.6304, 0.5008, 0.5266], ["O", 0.2091, 0.3445, 0.3461], ["O", 0.9825, 0.5195, 0.7288], ["O", 0.8608, 0.8376, 0.3145], ["O", 0.7334, 0.4968, 0.3225], ["O", 0.7184, 0.8832, 0.6249], ["O", 0.4883, 0.6796, 0.553], ["Sc", 0.4625, 0.1067, 0.3519], ["La", 0.6564, 0.4353, 0.426], ["O", 0.8298, 0.0519, 0.3721], ["Sc", 0.2743, 0.7999, 0.3017], ["O", 0.9744, 0.4331, 0.3739], ["O", 0.9152, 0.2277, 0.2915], ["O", 0.1025, 0.4687, 0.2417], ["La", 0.3957, 0.1398, 0.8121], ["La", 0.3731, 0.0317, 0.5293], ["O", 0.6691, 0.1975, 0.3754], ["O", 0.8583, 0.2377, 0.6583], ["La", 0.9347, 0.4491, 0.831], ["O", 0.1883, 0.3126, 0.6993], ["O", 0.7448, 0.2488, 0.7874], ["Sc", 0.6861, 0.1928, 0.7099], ["O", 0.9873, 0.5726, 0.5749], ["O", 0.3689, 0.3499, 0.8608], ["O", 0.0847, 0.0564, 0.2479], ["O", 0.213, 0.574, 0.4649], ["O", 0.6007, 0.013, 0.5633], ["La", 0.5689, 0.5628, 0.8165], ["Sc", 0.0876, 0.6212, 0.4173], ["Sc", 0.965, 0.8976, 0.6287], ["Sc", 0.2173, 0.2242, 0.6278], ["O", 0.1161, 0.8859, 0.5862], ["La", 0.1003, 0.4327, 0.5377], ["Sc", 0.0465, 0.0894, 0.5089], ["O", 0.2915, 0.0105, 0.2954], ["O", 0.3851, 0.1809, 0.6159], ["H", 0.0782, 0.7293, 0.2102], ["H", 0.1512, 0.5574, 0.2208], ["H", 0.3589, 0.3755, 0.2087], ["H", 0.6094, 0.1923, 0.2226], ["H", 0.9394, 0.2389, 0.9102], ["H", 0.4887, 0.9672, 0.8891], ["H", 0.1883, 0.6993, 0.8848], ["H", 0.3384, 0.3426, 0.9004]]}, "structure_after_r2scan": {"lattice_angstrom": [[10.97, 0.0, 0.0], [-5.485, 9.5, 0.0], [0.0, 0.0, 23.15]], "sites_fractional": [["W", 0.2068, 0.761, 0.0538], ["S", 0.8737, 0.4275, 0.9865], ["S", 0.8739, 0.4283, 0.1221], ["W", 0.3735, 0.095, 0.0546], ["S", 0.0402, 0.7619, 0.9859], ["S", 0.0402, 0.7623, 0.1208], ["W", 0.2076, 0.2611, 0.0561], ["S", 0.8732, 0.9289, 0.9866], ["S", 0.8749, 0.9281, 0.1227], ["W", 0.373, 0.5959, 0.0552], ["S", 0.0427, 0.2604, 0.9884], ["S", 0.0403, 0.2616, 0.1236], ["W", 0.54, 0.9286, 0.0559], ["S", 0.2074, 0.594, 0.9862], ["S", 0.2052, 0.5949, 0.1212], ["W", 0.5412, 0.4287, 0.0547], ["S", 0.2077, 0.0963, 0.9868], ["S", 0.2073, 0.0938, 0.123], ["W", 0.7078, 0.7619, 0.0548], ["S", 0.3735, 0.4296, 0.9885], ["S", 0.375, 0.4303, 0.1225], ["W", 0.8733, 0.0945, 0.0552], ["S", 0.5402, 0.7625, 0.9876], ["S", 0.5408, 0.7613, 0.1232], ["W", 0.7065, 0.2606, 0.0543], ["S", 0.3745, 0.9284, 0.9872], ["S", 0.3714, 0.9276, 0.1228], ["W", 0.8735, 0.5947, 0.0539], ["S", 0.5403, 0.2616, 0.9864], ["S", 0.5399, 0.2613, 0.1224], ["W", 0.0409, 0.9295, 0.0541], ["S", 0.7064, 0.5951, 0.9864], ["S", 0.7081, 0.595, 0.1226], ["W", 0.0408, 0.4277, 0.0543], ["S", 0.7054, 0.0925, 0.9877], ["S", 0.7075, 0.0959, 0.123], ["La", 0.1065, 0.6693, 0.6531], ["La", 0.689, 0.0756, 0.4638], ["O", 0.0563, 0.6932, 0.2527], ["O", 0.2357, 0.8886, 0.7508], ["O", 0.4051, 0.4251, 0.454], ["O", 0.1488, 0.7759, 0.4796], ["O", 0.863, 0.9219, 0.7493], ["O", 0.6922, 0.3734, 0.6703], ["O", 0.0964, 0.7515, 0.3613], ["Sc", 0.048, 0.9207, 0.7545], ["O", 0.946, 0.7408, 0.6956], ["O", 0.8636, 0.2219, 0.8906], ["O", 0.1593, 0.0819, 0.8077], ["Sc", 0.694, 0.7743, 0.5357], ["O", 0.9494, 0.8591, 0.4613], ["Sc", 0.8031, 0.8488, 0.4047], ["O", 0.4142, 0.3225, 0.7576], ["O", 0.4703, 0.1314, 0.7154], ["O", 0.8807, 0.5348, 0.4647], ["Sc", 0.9988, 0.2485, 0.3724], ["Sc", 0.6669, 0.8014, 0.7149], ["O", 0.2203, 0.0842, 0.4781], ["Sc", 0.6968, 0.0793, 0.3083], ["O", 0.6609, 0.2098, 0.254], ["O", 0.7171, 0.949, 0.2437], ["O", 0.0988, 0.026, 0.3612], ["O", 0.1351, 0.0246, 0.6829], ["O", 0.446, 0.7138, 0.6893], ["O", 0.1614, 0.6396, 0.8475], ["O", 0.408, 0.4126, 0.6329], ["Sc", 0.8011, 0.0703, 0.5934], ["O", 0.9989, 0.0761, 0.5993], ["O", 0.3373, 0.8582, 0.6232], ["O", 0.6308, 0.5915, 0.7192], ["La", 0.7349, 0.371, 0.5652], ["O", 0.4913, 0.9096, 0.3136], ["O", 0.0147, 0.2807, 0.7885], ["Sc", 0.493, 0.3201, 0.6807], ["Sc", 0.0521, 0.8595, 0.2979], ["O", 0.6534, 0.6364, 0.3922], ["O", 0.6321, 0.9766, 0.7288], ["O", 0.4992, 0.6132, 0.282], ["Sc", 0.2467, 0.1576, 0.299], ["O", 0.3732, 0.9674, 0.4249], ["O", 0.3266, 0.7192, 0.2298], ["Sc", 0.3397, 0.5027, 0.6891], ["La", 0.8898, 0.4212, 0.2829], ["O", 0.3254, 0.331, 0.2453], ["Sc", 0.9027, 0.0146, 0.2801], ["Sc", 0.4325, 0.4505, 0.5443], ["O", 0.3217, 0.5127, 0.7774], ["O", 0.7692, 0.5257, 0.8076], ["O", 0.1665, 0.4909, 0.6459], ["O", 0.2167, 0.2913, 0.5497], ["Sc", 0.2572, 0.2459, 0.4223], ["Sc", 0.0146, 0.3405, 0.7038], ["O", 0.5922, 0.7687, 0.8051], ["Sc", 0.5207, 0.7917, 0.2513], ["O", 0.4857, 0.9688, 0.8486], ["Sc", 0.7978, 0.5505, 0.7232], ["Sc", 0.97, 0.7078, 0.5222], ["La", 0.4199, 0.6365, 0.4231], ["O", 0.6307, 0.8242, 0.452], ["O", 0.8225, 0.9839, 0.5173], ["O", 0.2709, 0.6198, 0.3451], ["Sc", 0.2062, 0.2871, 0.7883], ["Sc", 0.6777, 0.6184, 0.3107], ["O", 0.8328, 0.7375, 0.5713], ["Sc", 0.3005, 0.9911, 0.6708], ["O", 0.3982, 0.2273, 0.3667], ["O", 0.8482, 0.2399, 0.5357], ["Sc", 0.1522, 0.9135, 0.4217], ["Sc", 0.4885, 0.8081, 0.6095], ["La", 0.3744, 0.7585, 0.7844], ["O", 0.0549, 0.2105, 0.451], ["La", 0.7658, 0.0385, 0.8129], ["Sc", 0.2777, 0.4799, 0.2861], ["O", 0.5816, 0.2141, 0.4946], ["O", 0.6224, 0.4888, 0.5267], ["O", 0.2002, 0.3153, 0.3448], ["O", 0.9661, 0.4932, 0.7287], ["O", 0.8477, 0.813, 0.3134], ["O", 0.731, 0.4788, 0.3216], ["O", 0.7019, 0.8593, 0.6251], ["O", 0.4746, 0.6565, 0.5508], ["Sc", 0.4502, 0.0757, 0.3559], ["La", 0.6405, 0.4125, 0.4251], ["O", 0.8181, 0.0279, 0.3694], ["Sc", 0.2677, 0.777, 0.302], ["O", 0.9697, 0.4112, 0.373], ["O", 0.9138, 0.2068, 0.2899], ["O", 0.1131, 0.4579, 0.2375], ["La", 0.3866, 0.1195, 0.8094], ["La", 0.3601, 0.0054, 0.53], ["O", 0.6586, 0.1769, 0.3735], ["O", 0.8433, 0.2132, 0.6588], ["La", 0.9207, 0.4294, 0.8289], ["O", 0.1743, 0.2903, 0.7011], ["O", 0.7275, 0.2269, 0.787], ["Sc", 0.6713, 0.1718, 0.7088], ["O", 0.9746, 0.5514, 0.5764], ["O", 0.3622, 0.3212, 0.8627], ["O", 0.0716, 0.0221, 0.2474], ["O", 0.1959, 0.5482, 0.465], ["O", 0.587, 0.9889, 0.5627], ["La", 0.555, 0.5399, 0.8149], ["Sc", 0.067, 0.5945, 0.4203], ["Sc", 0.9546, 0.8776, 0.6303], ["Sc", 0.2041, 0.2034, 0.6282], ["O", 0.1075, 0.8665, 0.5884], ["La", 0.0856, 0.4075, 0.5392], ["Sc", 0.0333, 0.0652, 0.5097], ["O", 0.2808, 0.9822, 0.2969], ["O", 0.3716, 0.1605, 0.6152], ["H", 0.0804, 0.7054, 0.2122], ["H", 0.166, 0.555, 0.2234], ["H", 0.41, 0.369, 0.2229], ["H", 0.638, 0.1755, 0.215], ["H", 0.9566, 0.2342, 0.8951], ["H", 0.4743, 0.9465, 0.8892], ["H", 0.1561, 0.711, 0.87], ["H", 0.3267, 0.3092, 0.9015]]}, "definitions": "The barrier for holes is the channel's valence edge less the insulator's, and that for electrons is the insulator's conduction edge less the channel's. By our own rule, the glass's valence edge passes over one filled level for every 20 anions, which in oxides usually puts it 0.2 to 0.7 eV under the highest, and with nitrogen can put it further. Its conduction edge passes over up to as many empty levels that are spread over fewer than ten atoms.", "run_times": ["r²SCAN and HSE06 on the channel in our DFT code, 2 runs (3 to 12 atoms): 22 to 28 s each on 16 vCPUs (AMD EPYC, Intel Xeon).", "melt, quench and vibrations of the glass with PET-MAD, 6 runs (100 atoms): 1,862 to 2,457 s each on 4 vCPUs (AMD EPYC).", "r²SCAN relaxation of the glass in our DFT code, 6 runs (100 atoms): 125 to 607 s each on 16 vCPUs (AMD EPYC, Intel Xeon).", "levels of the glass in our DFT code, once with HSE06 and twice with dielectric-dependent PBE0, 6 runs (100 atoms): 281 to 528 s each on 16 vCPUs (AMD EPYC).", "melt and quench of the film with PET-MAD, 16 runs (122 atoms): 1,379 to 2,052 s each on 4 vCPUs (AMD EPYC, Intel Xeon).", "relaxation of the sheet on the film with PET-MAD and D3, 16 runs (158 atoms): 393 to 631 s each on 4 vCPUs (AMD EPYC).", "r²SCAN+rVV10 relaxation of the stack in our DFT code, 16 runs (158 atoms): 63 to 123 s each on 16 vCPUs (AMD EPYC, Intel Xeon)."]}